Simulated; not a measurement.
{"series": "Decomposition of WO(L) in the gas", "what_changes": "the ligand L", "about": "These values are gathered from the members' own records, and the series may have further members that aren't given here. A pair of members is compared in the methods that have both. The methods disagree on it if two put it in opposite orders, each by more than any stated margin, and it's otherwise too close to tell if one is within that margin. Signs are counted likewise. A percentage is null where the mean size is within the margin. Agreement between methods doesn't show that they're right.", "quantities": [{"quantity": "log10 of the forward rate per second of the first step of decomposition, or of a ceiling on it, at 300 °C", "methods_and_checks": ["Single points in Gaussian bases in the DFT code, on PBE0-D3(BJ) structures, for the single steps that a search with the learned potential OrbMol-v2 found likeliest. Saddles have transition-state theory's rates, and bonds that break without one a ceiling, from rejoining at every collision. The rates are for 10 Pa of the vapour in 100 Pa of N2, and are forward ones alone, so less is lost where the products rejoin. Surfaces, chains and routes of several steps aren't counted, and can be far faster. Against 5 measured rates of silanes' and aluminium alkyls' eliminations at high pressure, the rates were off by a mean factor of 18.1 in ωB97M-V, 19.8 in PBE0-D3(BJ) and 86.0 in r²SCAN-D4. As free-energy barriers, in ωB97M-V, 8 differences between them of over 0.2 eV (0.68 on average) were 29% off, and 100% had the right sign. So ωB97M-V missed our pass mark (tenfold, with differences under 50% off and 85% right in sign). No transition metal's rate was checked, nor the slowing at low pressure."], "members": [{"member": "WOBr", "note": "In ωB97M-V at 300 °C the fastest is WOBr → WO + Br, which has only a ceiling. It's for single molecules, with no oligomer counted. Its own record has doubts.", "ωB97M-V": -23.1, "PBE0-D3(BJ)": -26.5, "r²SCAN-D4": -28.6, "ωB97M(2)": -24.7, "CCSD(T)": -23.4}, {"member": "WOCl", "note": "In ωB97M-V at 300 °C the fastest is WOCl → WO + Cl, which has only a ceiling. It's for single molecules, with no oligomer counted. Its own record has doubts.", "ωB97M-V": -29.7, "PBE0-D3(BJ)": -32.1, "r²SCAN-D4": -34.3, "ωB97M(2)": -30.1, "CCSD(T)": -28.6}, {"member": "WOF", "note": "In ωB97M-V at 300 °C the fastest is WOF → WO + F, which has only a ceiling. It's for single molecules, with no oligomer counted. Its own record has doubts.", "ωB97M-V": -41.2, "PBE0-D3(BJ)": -42.9, "r²SCAN-D4": -45.8, "ωB97M(2)": -41.5, "CCSD(T)": -40.6}, {"member": "WOI", "note": "In ωB97M-V at 300 °C the fastest is WOI → WO + I, which has only a ceiling. It's for single molecules, with no oligomer counted. Its own record has doubts.", "ωB97M-V": -16.3, "PBE0-D3(BJ)": -19.9, "r²SCAN-D4": -21.7, "ωB97M(2)": -18.2, "CCSD(T)": -16.9}], "agreement": {"margin": 0.5, "all methods": {"on_each_member's_sign": {"agree": 4, "disagree": 0}, "on_each_pair's_order": {"agree": 6, "disagree": 0}}, "PBE0-D3(BJ) against ωB97M-V": {"on_each_member's_sign": {"agree": 4, "disagree": 0}, "on_each_pair's_order": {"agree": 6, "disagree": 0}, "mean_difference": -2.77, "mean_absolute_difference_as_percent_of_the_mean_size": 10.1, "mean_absolute_difference_in_changes_between_members_as_percent_of_their_mean_size": 8.2}, "r²SCAN-D4 against ωB97M-V": {"on_each_member's_sign": {"agree": 4, "disagree": 0}, "on_each_pair's_order": {"agree": 6, "disagree": 0}, "mean_difference": -5.02, "mean_absolute_difference_as_percent_of_the_mean_size": 18.2, "mean_absolute_difference_in_changes_between_members_as_percent_of_their_mean_size": 4.3}, "ωB97M(2) against ωB97M-V": {"on_each_member's_sign": {"agree": 4, "disagree": 0}, "on_each_pair's_order": {"agree": 6, "disagree": 0}, "mean_difference": -1.05, "mean_absolute_difference_as_percent_of_the_mean_size": 3.8, "mean_absolute_difference_in_changes_between_members_as_percent_of_their_mean_size": 7.4}, "CCSD(T) against ωB97M-V": {"on_each_member's_sign": {"agree": 4, "disagree": 0}, "on_each_pair's_order": {"agree": 6, "disagree": 0}, "mean_difference": 0.2, "mean_absolute_difference_as_percent_of_the_mean_size": 2.4, "mean_absolute_difference_in_changes_between_members_as_percent_of_their_mean_size": 7.4}}}]}